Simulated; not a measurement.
{"formula": "La3Mg2In3", "space_group": "Immm", "property": "orbital make-up of the electronic states", "method": {"name": "r²SCAN, with Löwdin's projections of the states", "program": "our DFT code", "known_error": "In our tests on 61 crystals, our DFT code and VASP agreed within 0.05 eV on a centre and 1 point on a share nine times in ten, but another choice of orbitals often changes a share by 10 to 60% of itself, and typically moves a centre by 0.1 eV, or by 0.3 for an early metal's d and 0.7 for a metal's p."}, "notes": ["Our DFT code projects the states on free atoms' orbitals, made orthogonal by Löwdin's method, and our own script averages over energy, so counts and shares are approximate.", "A shell's centre is the mean energy of the middle 80% of its filled states, over all its element's atoms, and its marks are the means around their 10% and 90% points. Its count includes its share of the bonds, so a formally empty shell has one too.", "Energies are from the Fermi level, and states are counted down to −12 eV, or −17 for La 5d, In 5s and In 5p. A shell may have gaps between its marks, so its centre is a mean and needn't be a level. Weight in a distant band can pull a mark far out, and the centre too.", "Densities of states are of both spins, and are converged to about 5%, except beside narrow peaks and in dips. Those at the Fermi level are averaged over about 0.1 eV, so beside a steep edge they take in its tail.", "The rest of the states lies in shells that aren't named, such as most elements' outer s, or in no orbital, as between the atoms. Most metals' empty p shells aren't projected on, so their neighbours' counts and shares take in part of that weight.", "The d shell of La is wide enough to take in part of the neighbours' states, so its weight in the filled states and at the Fermi level can be too high.", "The f shell of La is empty in the free atom, so its count is mixed in from other states, and its weight in the filled states and at the Fermi level depends much on the projection.", "These states are calculated without spin–orbit coupling, which would split In 5p."], "caution": "The crystal's structure or ground state is in some doubt; see the notes after the results.", "values": {"filled_shells": {"La 5d": {"electrons_per_atom": 2.4, "centre_eV": -1.7, "lower_mark_eV": -5.0, "upper_mark_eV": -0.3}, "La 4f": {"electrons_per_atom": 0.1, "centre_eV": -0.97, "lower_mark_eV": -3.0, "upper_mark_eV": -0.1}, "In 5s": {"electrons_per_atom": 1.3, "centre_eV": -5.49, "lower_mark_eV": -6.5, "upper_mark_eV": -2.9}, "In 5p": {"electrons_per_atom": 2.3, "centre_eV": -1.74, "lower_mark_eV": -3.9, "upper_mark_eV": -0.5}}, "states_at_the_fermi_level_per_eV_per_atom": 0.52, "mean_states_per_eV_per_atom_in_ranges_from_the_fermi_level": {"−1.5 to 0 eV": 0.69, "−0.3 to 0 eV": 0.59, "0 to 0.3 eV": 0.63, "0 to 1.5 eV": 0.87}, "shares_at_the_fermi_level_percent": {"La 5d": 59, "In 5p": 22, "La 4f": 7, "In 5s": 3, "the rest": 10}, "states_at_the_fermi_level_per_eV_per_atom_of_its_element": {"La 5d": 0.81, "La 4f": 0.099, "In 5s": 0.038, "In 5p": 0.3}}, "structure": {"cell": {"a": 4.716, "b": 5.093, "c": 18.727}, "sites": [["La", "2a", 0, 0, 0], ["La", "4j", 0.5, 0, 0.3685], ["Mg", "4i", 0, 0, 0.2448], ["In", "2c", 0.5, 0.5, 0], ["In", "4j", 0.5, 0, 0.1451]], "relaxed_in": "r²SCAN", "starting_structure": "a calculated one from the Alexandria database"}, "ground_state": {"method": "r²SCAN", "program": "our DFT code", "energy_above_hull_meV_per_atom": 116, "magnetic_order": "antiferromagnetic"}, "notes_on_the_results": {"notes": ["Within 1.5 eV of the Fermi level the density of states, per eV and atom and averaged over about 0.1 eV, is highest (1.79) at the upper end of that range. Within 1.5 eV of the Fermi level it is lowest (0.52) at the Fermi level.", "The remaining notes are on the crystal's structure and ground state.", "DFT often gives a metal weak moments that the real one lacks, so this one's may not be real."]}, "run_times": {"this_property": ["Our DFT code, r²SCAN single point with density of states (16 atoms, 168 k-points, 728-point k-mesh for the density of states, spin-polarised): 60 s on 16 vCPUs (AMD EPYC)."]}}